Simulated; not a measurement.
{"formula": "Rb2PuBr4Cl2", "space_group": "C2/m", "property": "effective masses", "method": {"name": "r²SCAN+rVV10 without spin–orbit coupling or phonons, as the bare bands' conductivity masses, averaged over each edge's carriers at 300 K", "program": "The DFT code and BoltzTraP2 26.3.1"}, "notes": ["A carrier's mass is the harmonic mean over directions.", "The distance to the next band is the least at one k-point, among the states within 0.1 eV of the edge.", "The moments are held in their order, which a real crystal may have lost at 300 K. Another order, even of nearly the same energy, can halve or double a heavy mass.", "Values are capped at 50 mₑ. A heavier mass is only rough, and the interpolation's noise can make it far too light.", "In reality an actinide's 5f bands are much changed by spin–orbit coupling and by correlation, which are left out, so the figures for any edge that is made of them are only a rough guide.", "The remaining notes are on the crystal's structure and ground state.", "A partly filled 5f shell has several states in r²SCAN, and a calculation can end in one that is up to 0.1 eV per atom above the lowest, with another gap and another ranking of the magnetic orders.", "r²SCAN puts the filled 5f levels of plutonium too high and the empty ones too low, so the real gap may be much wider than r²SCAN's, as it was by 1.5 to 2 eV in our tests of three dioxides.", "r²SCAN+rVV10 can choose the wrong magnetic order, or give one to a crystal that really has none."], "caution": "Some of these results are doubtful; see the notes after them.", "values": {"electron_mass_mₑ": 37, "electron_masses_by_direction_mₑ": {"along c": 13, "normal to the bc plane": "over 50", "along b": "over 50"}, "electron_density_of_states_mass_mₑ": 14, "effective_density_of_conduction_states_at_300_K_per_cm3": 1.3e+21, "distance_to_the_next_conduction_band_of_its_spin_eV": 0.2, "hole_mass_mₑ": 6.7, "hole_masses_by_direction_mₑ": {"along c": 2.3, "normal to the bc plane": "over 50", "along b": "over 50"}, "hole_density_of_states_mass_mₑ": 8.3, "effective_density_of_valence_states_at_300_K_per_cm3": 6e+20, "distance_to_the_next_valence_band_of_its_spin_eV": 0.06}, "structure": {"cell": {"a": 12.585, "b": 7.555, "c": 6.271, "beta": 96.12}, "sites": [["Rb", "4i", 0.3403, 0, 0.7208], ["Pu", "2a", 0, 0, 0], ["Br", "8j", 0.099, 0.258, 0.7809], ["Cl", "4i", 0.1574, 0, 0.2973]], "relaxed_in": "r²SCAN+rVV10", "starting_structure": "a calculated one from the Alexandria database"}, "ground_state": {"method": "r²SCAN+rVV10", "program": "dft", "energy_above_hull_meV_per_atom": 4, "magnetic_order": "antiferromagnetic"}, "notes_on_the_results": {"notes": ["Electrons: 12.6 mₑ along c, 690 normal to the bc plane and 1800 along b, with a harmonic mean of 36.8. Their density-of-states mass, with all bands and valleys, is 13.8 mₑ. At the edge's own wavevector, the next band of its spin lies 0.31 eV higher. Among the states within 0.1 eV of the edge, that vertical distance falls to about 0.20 eV.", "Holes: 2.30 mₑ along c, 130 normal to the bc plane and 220 along b, with a harmonic mean of 6.70. Their density-of-states mass, with all bands and valleys, is 8.30 mₑ. At the edge's own wavevector, the next band of its spin lies 0.36 eV lower. Among the states within 0.1 eV of the edge, that vertical distance falls to about 0.06 eV.", "The gap of these bands, 1.12 eV, is well under HSE06's, 2.33, so their edges may be other states than the real ones, or have other shapes.", "The magnetic cell is twice as large as the crystal's primitive cell. That folds the bands, so the next band can be the same one, brought from another wavevector.", "The remaining notes are on the crystal's structure and ground state.", "The ground state's moments on plutonium are the spins alone, without the orbital moments that spin–orbit coupling brings. The real moments on plutonium, and their order, may be quite different, or they may vanish."], "on_the_method": {"known_error": "We have no test on magnets or on bands as narrow as its electrons' and holes', whose masses depend strongly on the functional, and whose real carriers often hop as small polarons."}}, "run_times": {"this_property": ["r²SCAN+rVV10 single point with band energies, 5 runs (18 atoms, 108 k-points, spin-polarised): from 1.7 min (bands at 93 k-points) to 4.7 min (bands at 320 k-points) on 16 vCPUs (Intel Xeon), summing to 18 min.", "BoltzTraP2, band interpolation and Boltzmann transport (18 atoms, 16 bands, 415 irreducible k-points): 7 s on 4 vCPUs (Intel Xeon).", "Together these used 4.7 vCPU-hours."]}}